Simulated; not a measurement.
{"formula": "Tl4CdV5O15Cl", "space_group": "P4", "property": "elastic stiffness", "method": {"name": "r²SCAN, from the stresses under strains of about 1% with the atoms relaxed, at 0 K", "program": "dft", "known_error": "In our tests of r²SCAN on semiconductors and insulators without moments, the bulk modulus was typically 6% from the measured one (167 crystals), and the shear modulus 4%, mostly too high (57)."}, "notes": ["The constants are the independent ones, in Voigt's notation, with x along a and y in the plane of a and b.", "The first three moduli are a polycrystal's, as Hill's means of Reuss's and Voigt's bounds, and they give the sound speeds and the Debye temperature. The hydrostatic bulk modulus is a single crystal's, in the limit of zero pressure. The minimum conductivity is Cahill's estimate of what vibrations alone would carry in the same solid fully disordered, at high temperature, and isn't the crystal's.", "An elastically stable crystal can still have unstable vibrations.", "The values leave out spin–orbit coupling.", "The remaining notes are on the crystal's structure and ground state.", "In our tests on thirteen oxides of pentavalent V, the gap in r²SCAN was from 13% narrower than the measured one to 30% wider, and more often wider."], "caution": "Some of these results are doubtful; see the notes after them.", "structure": {"cell": {"a": 9.127, "c": 5.489}, "sites": [["Tl", "4d", 0.163, 0.3167, 0], ["Cd", "1a", 0, 0, 0.5828], ["V", "1b", 0.5, 0.5, 0.541], ["V", "4d", 0.1431, 0.6199, 0.5216], ["O", "1b", 0.5, 0.5, 0.2533], ["O", "2c", 0, 0.5, 0.6265], ["O", "4d", 0.1168, 0.7874, 0.6409], ["O", "4d", 0.1425, 0.6278, 0.224], ["O", "4d", 0.3092, 0.5516, 0.6317], ["Cl", "1a", 0, 0, 0.1105]], "relaxed_in": "r²SCAN", "starting_structure": "a measured one from the Crystallography Open Database"}, "values": {"bulk_modulus_GPa": 36.8, "shear_modulus_GPa": 17.6, "young_modulus_GPa": 45.5, "poisson_ratio": 0.29, "elastically_stable": true, "elastic_constants_GPa": {"C11": 103, "C12": 51.1, "C13": 23.0, "C33": 26.3, "C44": 13.4, "C66": 26.1, "C16": 1.8}, "density_g_per_cm3": 5.3, "hydrostatic_bulk_modulus_GPa": 26.1, "bulk_modulus_bounds_GPa": [26.1, 47.5], "shear_modulus_bounds_GPa": [15.5, 19.7], "universal_anisotropy_index": 2.2, "bulk_over_shear_modulus": 2.09, "young_moduli_along_x_y_z_GPa": [71.6, 71.6, 19.5], "linear_compressibilities_along_x_y_z_per_TPa": [1.1, 1.1, 36.1], "longitudinal_sound_speed_km_per_s": 3.37, "transverse_sound_speed_km_per_s": 1.82, "mean_sound_speed_km_per_s": 2.03, "debye_temperature_K": 233, "minimum_lattice_thermal_conductivity_W_per_m_K": 0.58}, "ground_state": {"method": "r²SCAN", "program": "dft", "energy_above_hull_meV_per_atom": 0, "magnetic_order": "none"}, "notes_on_the_results": {"notes": ["The crystal is so anisotropic that its polycrystal's bulk modulus, and what follows from that, is only a rough guide."]}, "run_times": {"this_property": ["r²SCAN relaxation in a fixed cell for the elastic constants, 5 runs (26 atoms, 54 k-points): from 16 s (2 steps) to 95 s (8 steps) on 16 vCPUs (AMD EPYC), summing to 5.2 min."]}}